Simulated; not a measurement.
{"formula": "K2FeCl2F2", "space_group": "C2/m", "property": "band gap", "method": {"name": "HSE06, without phonons or spin–orbit coupling", "program": "dft", "known_error": "In our tests on 44 magnetic insulators of 3d metals, HSE06 missed the measured gap, mostly an edge of absorption, by 0.7 eV on average, and was usually too wide."}, "notes": ["The least direct gap is taken within one spin.", "Excitations within a partly filled d shell can absorb light far below this gap.", "Coordinates of k are in the reciprocal axes of the conventional cell.", "The remaining notes are on the crystal's structure and ground state.", "r²SCAN+U can choose the wrong magnetic order, or give one to a crystal that really has none."], "caution": "The crystal's structure or ground state is in some doubt; see the notes after the results.", "structure": {"cell": {"a": 12.4, "b": 3.874, "c": 7.106, "beta": 120.91}, "sites": [["K", "4i", 0.18, 0, 0.7128], ["Fe", "2a", 0, 0, 0], ["Cl", "4i", 0.4507, 0, 0.7152], ["F", "4i", 0.1722, 0, 0.0742]], "relaxed_in": "r²SCAN+U (U = 2.5 eV on Fe)", "starting_structure": "a calculated one from the Alexandria database"}, "values": {"band_gap_eV": 4.25, "gap_type": "indirect", "valence_top_at": "zone-boundary point k = (0.5, 0.5, −0.5)", "conduction_bottom_at": "Γ", "least_direct_gap_eV": 4.54, "least_direct_gap_at": "Γ", "sizes_of_the_largest_moments_within_atomic_spheres_μB": {"Fe": 3.34}}, "ground_state": {"method": "r²SCAN+U", "program": "dft", "energy_above_hull_meV_per_atom": 0, "band_gap_eV": 3.77, "magnetic_order": "ferromagnetic", "kind_of_order_is_decided_in_this_method": false}, "notes_on_the_results": {"notes": ["Both edges belong to the minority spin.", "The remaining notes are on the crystal's structure and ground state.", "The magnetic order is undecided, since the lowest states are too close to rank with confidence.", "The gap depends on the order: in r²SCAN+U and on the same k-points, another state, with opposed spins and no net moment, has a gap that is 0.09 eV wider."]}, "run_times": {"this_property": ["HSE06 single point with band energies, 2 runs (7 atoms, 45 k-points, bands at 6 k-points, spin-polarised): 38 to 40 s each on 16 vCPUs (Intel Xeon).", "PBEsol+U single point, 2 runs (7 atoms, 24 k-points, spin-polarised): 8 s each on 4 vCPUs (Intel Xeon).", "PBEsol+U search for the lowest filling of the orbitals (7 atoms, 24 k-points, spin-polarised, light settings): 19 s on 4 vCPUs (Intel Xeon).", "Together these used 23 vCPU-minutes."]}}